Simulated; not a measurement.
{"material": "SrZr₀.₅Ti₀.₅O₃/KNb₀.₂₅Sb₀.₇₅O₃ on KNb₀.₂₅Sb₀.₇₅O₃(001)", "family": "junctions of perovskite oxides", "design": {"substrate": "KNb0.25Sb0.75O3", "face": "001", "first": "SrZr0.5Ti0.5O3", "second": "KNb0.25Sb0.75O3"}, "junction": "SrZr₀.₅Ti₀.₅O₃/KNb₀.₂₅Sb₀.₇₅O₃ on KNb₀.₂₅Sb₀.₇₅O₃(001)", "structure": "perovskite", "substrate": "KNb₀.₂₅Sb₀.₇₅O₃", "face": "(001)", "method": {"program": "dft", "version": "0.2.0 for most permittivities and relaxations of superlattices", "settings": "PAW at 520 eV. Each layer is relaxed in r²SCAN as a strained bulk crystal. Its band edges are those of a dielectric-dependent hybrid, which is PBE0 with its share of exact exchange set once to the inverse of the layer's electronic permittivity in r²SCAN. r²SCAN adds the shifts from a finer k-mesh and from spin–orbit coupling. The potentials at the atoms of an r²SCAN superlattice line up the two layers, whose middles are held while the interfaces relax, and the barriers are the mean of its two interfaces'."}, "check_against_measurements": {"summary": "The barrier for holes was compared with five measured junctions (Schafranek et al., 2011; Treske et al., 2015; Baniecki et al., 2017; Kim et al., 2019; Hoffmann et al., 2026), which are too few for a verdict. Two of the five are photoemission values that their authors think 0.3 and 0.4 eV too small, and two more junctions were left out since laboratories disagree. Its mean error was 0.58 eV in a value, more than the measured values' mean size of 0.34 eV, and 0.43 eV in a change between two junctions, which beats predicting no change (0.73 eV) only through one of the five. Two barriers calculated as 1.1 eV were measured as 0.16 and 0.30 eV, and one calculated as −0.54 eV as 0.15 eV. HSE06, which hadn't been chosen beforehand, did better on the same five, with 0.37 eV in a value and 0.16 eV in a change. The barrier for electrons did worse than predicting no change, with a mean error of 1.2 eV on six junctions, whose values were derived from valence offsets and gaps, or from tunnelling fits that their authors call underestimates (Kim et al., 2017 and 2019; Cho et al., 2021). Alloys and the gaps are unchecked.", "properties": {"barrier for holes": {"bar": "missed, with too few cases, an error in a change of 0.43 eV, against a bar of 0.35 and 0.73 for predicting no change, and an error in a value of 0.58 eV, against a bar of 0.17", "least_change_taken_as_resolved": "0.75 eV"}}, "failed": {"barrier for electrons": "an error in a change of 0.83 eV, against a bar of 0.13 and 0.27 for predicting no change"}}, "warnings": "An alloy is one small ordered cell, the interfaces are undoped, and the atoms don't vibrate. Whether a layer could be grown, or would relax its strain, separate or take another structure, is untested. Each bulk layer keeps a centre of inversion, so a ferroelectric is calculated unpolarised. The superlattice's free planes can polarise. In five junctions with a titanate, barring their moves in the plane changed the r²SCAN line-up by up to 0.05 eV. Relaxed in the DFT code's r²SCAN, eleven alloys' lattice constants lay from 0.1% below to 0.8% above the interpolated ones, so an alloy's strains can be out by that much. Two B cations in equal amounts are in rock-salt order, whose gap may be far from a random alloy's. The layers share an AO plane at one interface and a BO₂ plane at the other, and the barriers are the mean of the two. Those planes leave no charge even where the cations' valences differ, so any electron gas is left out.", "definitions": "The barrier for electrons is the second layer's conduction edge less the first's, and that for holes is the first's valence edge less the second's. Of the four methods, the last is the result, and the only one that the check against measurements speaks of. The substrate only sets the lattice in the plane. Strain is positive under tension, against a lattice that in an alloy is interpolated linearly between calculated ones.", "barriers_from_the_first_layer_into_the_second_eV": {"r²SCAN": {"electrons": -1.659, "holes": 0.175}, "HSE06": {"electrons": -1.926, "holes": 0.329}, "dielectric-dependent hybrid": {"electrons": -1.846, "holes": 0.455}, "that hybrid with spin–orbit coupling": {"electrons": -1.826, "holes": 0.455}}, "calculated_alignment": "staggered (type II)", "layers": [{"material": "SrZr₀.₅Ti₀.₅O₃", "is_an_ordered_model_of_an_alloy": true, "strains_along_the_cell_vectors_in_the_plane_percent": [-0.88, -0.88], "principal_strains_in_the_plane_percent": [-0.88, -0.88], "strain_along_the_growth_percent": 1.39, "mean_bonds_A": {"Zr–O": 2.082, "Ti–O": 1.963}, "mean_B_O_B_angles_degrees": {"in the plane": 159.8, "across the plane": 179.8}, "electronic_permittivity_r2scan": 4.84, "share_of_exact_exchange": 0.207, "orbitals_of_the_edges_r2scan": {"valence": {"O 2p": 0.998}, "conduction": {"O 2p": 0.035, "Zr 4d": 0.284, "Ti 3d": 0.681}}, "gap_eV": {"r²SCAN": 3.14, "HSE06": 4.237, "dielectric-dependent hybrid": 4.585, "that hybrid with spin–orbit coupling": 4.572}, "structure_before_relaxing_A": {"symbols": ["O", "O", "O", "O", "O", "O", "O", "O", "O", "O", "O", "O", "Zr", "Ti", "Ti", "Zr", "Sr", "Sr", "Sr", "Sr"], "cell": [[5.618, 0.0, 0.0], [0.0, 5.618, 0.0], [0.0, 0.0, 8.058729]], "positions": [[1.26405, 1.54495, -0.201462], [4.07305, 1.26405, 0.201462], [1.54495, 4.35395, -0.201462], [4.35395, 4.07305, 0.201462], [0.280908, 0.0, 2.014682], [2.528092, 2.809, 2.014682], [1.54495, 1.26405, 4.230827], [4.35395, 1.54495, 3.827902], [1.26405, 4.07305, 4.230827], [4.07305, 4.35395, 3.827902], [-0.280908, 0.0, 6.044047], [3.089908, 2.809, 6.044047], [0.0, 0.0, 0.0], [2.809, 2.809, 0.0], [0.0, 0.0, 4.029365], [2.809, 2.809, 4.029365], [2.809, 0.0, 2.014682], [0.0, 2.809, 2.014682], [2.809, 0.0, 6.044047], [0.0, 2.809, 6.044047]]}, "structure_after_relaxing_A": {"symbols": ["O", "O", "O", "O", "O", "O", "O", "O", "O", "O", "O", "O", "Zr", "Ti", "Ti", "Zr", "Sr", "Sr", "Sr", "Sr"], "cell": [[5.618, 0.0, 0.0], [0.0, 5.618, 0.0], [0.000691, 0.001066, 8.127144]], "positions": [[1.198593, 1.699601, 8.124799], [3.919479, 1.197919, -0.001523], [1.699212, 4.421147, 8.128667], [4.420099, 3.919465, 0.002345], [0.000925, 0.003261, 2.088465], [2.808421, 2.806273, 1.975107], [1.611444, 1.110998, 4.065917], [4.507867, 1.611614, 4.065095], [1.110825, 4.007452, 4.062049], [4.007247, 4.508068, 4.061227], [5.617767, -0.002194, 6.038679], [2.81027, 2.812794, 6.152037], [0.0, 0.0, 0.0], [2.809, 2.809, 0.0], [0.000346, 0.000533, 4.063572], [2.809346, 2.809533, 4.063572], [2.808894, 0.000883, 2.031817], [0.000451, 2.80865, 2.031755], [2.809797, 0.000183, 6.095327], [0.00024, 2.810416, 6.095389]]}}, {"material": "KNb₀.₂₅Sb₀.₇₅O₃", "is_an_ordered_model_of_an_alloy": true, "strains_along_the_cell_vectors_in_the_plane_percent": [0.0, 0.0], "principal_strains_in_the_plane_percent": [0.0, 0.0], "strain_along_the_growth_percent": -0.11, "mean_bonds_A": {"Nb–O": 1.988, "Sb–O": 1.985}, "mean_B_O_B_angles_degrees": {"in the plane": 179.9, "across the plane": 180.0}, "electronic_permittivity_r2scan": 4.33, "share_of_exact_exchange": 0.231, "orbitals_of_the_edges_r2scan": {"valence": {"O 2p": 1.0}, "conduction": {"O 2s": 0.186, "O 2p": 0.267, "Nb 5s": 0.024, "Nb 4d": 0.01, "Sb 5s": 0.494, "K 4s": 0.012}}, "gap_eV": {"r²SCAN": 1.656, "HSE06": 2.639, "dielectric-dependent hybrid": 3.194, "that hybrid with spin–orbit coupling": 3.201}, "structure_before_relaxing_A": {"symbols": ["O", "O", "O", "O", "O", "O", "O", "O", "O", "O", "O", "O", "Nb", "Sb", "Sb", "Sb", "K", "K", "K", "K"], "cell": [[5.618, 0.0, 0.0], [0.0, 5.618, 0.0], [0.0, 0.0, 7.945]], "positions": [[1.26405, 1.54495, -0.198626], [4.07305, 1.26405, 0.198626], [1.54495, 4.35395, -0.198626], [4.35395, 4.07305, 0.198626], [0.280898, 0.0, 1.98625], [2.528102, 2.809, 1.98625], [1.26405, 1.54495, 4.171126], [4.07305, 1.26405, 3.773874], [1.54495, 4.35395, 4.171126], [4.35395, 4.07305, 3.773874], [-0.280898, 0.0, 5.95875], [3.089898, 2.809, 5.95875], [0.0, 0.0, 0.0], [2.809, 2.809, 0.0], [0.0, 0.0, 3.9725], [2.809, 2.809, 3.9725], [2.809, 0.0, 1.98625], [0.0, 2.809, 1.98625], [2.809, 0.0, 5.95875], [0.0, 2.809, 5.95875]]}, "structure_after_relaxing_A": {"symbols": ["O", "O", "O", "O", "O", "O", "O", "O", "O", "O", "O", "O", "Nb", "Sb", "Sb", "Sb", "K", "K", "K", "K"], "cell": [[5.618, 0.0, 0.0], [0.0, 5.618, 0.0], [-1.2e-05, -1e-06, 7.935892]], "positions": [[1.405523, 1.405487, 7.935468], [4.212516, 1.405538, 0.000509], [1.405472, 4.212461, 7.935383], [4.212465, 4.212512, 0.000424], [0.000652, -6.4e-05, 1.9891], [2.808077, 2.8091, 1.98828], [1.404387, 1.406469, 3.968524], [4.211529, 1.404394, 3.96723], [1.406459, 4.213605, 3.968663], [4.213601, 4.21153, 3.967368], [5.617336, 6.3e-05, 5.946793], [2.809911, 2.808899, 5.947612], [0.0, -0.0, -0.0], [2.809, 2.809, -0.0], [-6e-06, -0.0, 3.967946], [2.808994, 2.809, 3.967946], [2.808973, 1.2e-05, 1.991349], [-4.9e-05, 2.809005, 1.991348], [2.809015, -1.3e-05, 5.944544], [3.7e-05, 2.808994, 5.944545]]}}], "superlattice": {"thicknesses_A": {"KNb₀.₂₅Sb₀.₇₅O₃": 21.8, "SrZr₀.₅Ti₀.₅O₃": 26.4}, "atoms_held": [1, 3, 6, 8, 11, 14, 17, 20, 23, 26, 29, 31, 34, 36, 39, 42, 45, 48, 51, 53, 56, 59, 63, 66, 70, 73, 76, 79, 82, 85, 89, 92, 95, 98, 102, 105, 108, 111, 115, 118], "structure_before_relaxing_A": {"symbols": ["O", "O", "O", "O", "O", "O", "O", "O", "O", "O", "O", "O", "O", "O", "O", "O", "O", "O", "O", "O", "O", "O", "O", "O", "O", "O", "O", "O", "O", "O", "O", "O", "O", "Nb", "Nb", "Nb", "Sb", "Sb", "Sb", "Sb", "Sb", "Sb", "Sb", "Sb", "K", "K", "K", "K", "K", "K", "K", "K", "K", "K", "K", "O", "O", "O", "O", "O", "O", "O", "O", "O", "O", "O", "O", "O", "O", "O", "O", "O", "O", "O", "O", "O", "O", "O", "O", "O", "O", "O", "O", "O", "O", "O", "O", "O", "O", "O", "O", "O", "O", "O", "Zr", "Zr", "Zr", "Ti", "Ti", "Ti", "Ti", "Ti", "Ti", "Ti", "Zr", "Zr", "Zr", "Sr", "Sr", "Sr", "Sr", "Sr", "Sr", "Sr", "Sr", "Sr", "Sr", "Sr", "Sr", "Sr"], "cell": [[5.618, 0.0, 0.0], [0.0, 5.618, 0.0], [0.002213, 0.003462, 48.236921]], "positions": [[1.407748, 1.40895, 48.236497], [1.405523, 1.405487, 7.935468], [1.405511, 1.405486, 15.87136], [4.212504, 1.405537, 7.936401], [4.212492, 1.405536, 15.872293], [1.407697, 4.215924, 48.236412], [1.405472, 4.212461, 7.935383], [1.40546, 4.21246, 15.871275], [4.212453, 4.212511, 7.936316], [4.212441, 4.21251, 15.872208], [0.000652, 5.617936, 1.9891], [0.00064, 5.617935, 9.924992], [5.618628, 5.617934, 17.860884], [2.808077, 2.8091, 1.98828], [2.808065, 2.809099, 9.924172], [2.808053, 2.809098, 17.860064], [1.404387, 1.406469, 3.968524], [1.404375, 1.406468, 11.904416], [1.404363, 1.406467, 19.840308], [4.211529, 1.404394, 3.96723], [4.211517, 1.404393, 11.903122], [4.211505, 1.404392, 19.839014], [1.406459, 4.213605, 3.968663], [1.406447, 4.213604, 11.904555], [1.406435, 4.213603, 19.840447], [4.213601, 4.21153, 3.967368], [4.213589, 4.211529, 11.90326], [4.213577, 4.211528, 19.839152], [5.617336, 5.618063, 5.946793], [5.617324, 5.618062, 13.882685], [2.809911, 2.808899, 5.947612], [2.809899, 2.808898, 13.883504], [2.809887, 2.808897, 21.819396], [0.0, -0.0, -0.0], [5.617988, 5.617999, 7.935892], [5.617976, 5.617998, 15.871784], [2.808988, 2.808999, 7.935892], [2.808976, 2.808998, 15.871784], [5.617994, 5.618, 3.967946], [5.617982, 5.617999, 11.903838], [5.61797, 5.617998, 19.83973], [2.808994, 2.809, 3.967946], [2.808982, 2.808999, 11.903838], [2.80897, 2.808998, 19.83973], [2.808973, 5.618012, 1.991349], [2.808961, 5.618011, 9.927241], [2.808949, 5.61801, 17.863133], [5.617951, 2.809005, 1.991348], [5.617939, 2.809004, 9.92724], [5.617927, 2.809003, 17.863132], [2.809015, 5.617987, 5.944544], [2.809003, 5.617986, 13.880436], [5.618037, 2.808994, 5.944545], [5.618025, 2.808993, 13.880437], [5.618013, 2.808992, 21.816329], [1.198042, 1.698799, 23.853144], [1.198733, 1.699865, 31.980288], [1.199424, 1.700931, 40.107432], [3.919619, 1.198183, 23.853966], [3.92031, 1.199249, 31.98111], [3.921001, 1.200315, 40.108254], [3.921692, 1.201381, 48.235398], [1.698661, 4.420345, 23.857012], [1.699352, 4.421411, 31.984156], [1.700043, 4.422477, 40.1113], [4.420239, 3.919729, 23.857834], [4.42093, 3.920795, 31.984978], [4.421621, 3.921861, 40.112122], [4.420099, 3.919465, 0.002345], [5.619065, 0.003525, 25.943954], [0.001756, 0.004591, 34.071098], [0.002447, 0.005657, 42.198242], [2.808561, 2.806537, 25.830596], [2.809252, 2.807603, 33.95774], [2.809943, 2.808669, 42.084884], [1.611584, 1.111262, 27.921406], [1.612275, 1.112328, 36.04855], [1.612966, 1.113394, 44.175694], [4.508007, 1.611878, 27.920584], [4.508698, 1.612944, 36.047728], [4.509389, 1.61401, 44.174872], [1.110965, 4.007716, 27.917538], [1.111656, 4.008782, 36.044682], [1.112347, 4.009848, 44.171826], [4.007387, 4.508332, 27.916716], [4.008078, 4.509398, 36.04386], [4.008769, 4.510464, 44.171004], [5.617216, 5.615004, 21.767024], [5.617907, 5.61607, 29.894168], [5.618598, 5.617136, 38.021312], [5.619289, 5.618202, 46.148456], [2.81041, 2.813058, 30.007526], [2.811101, 2.814124, 38.13467], [2.811792, 2.81519, 46.261814], [5.61814, 5.618264, 23.855489], [5.618831, 5.61933, 31.982633], [5.619522, 5.620396, 40.109777], [2.80914, 2.809264, 23.855489], [2.809831, 2.81033, 31.982633], [2.810522, 2.811396, 40.109777], [2.809, 2.809, 0.0], [5.618486, 5.618797, 27.919061], [5.619177, 5.619863, 36.046205], [5.619868, 5.620929, 44.173349], [2.809486, 2.809797, 27.919061], [2.810177, 2.810863, 36.046205], [2.810868, 2.811929, 44.173349], [2.809034, 5.619147, 25.887306], [2.809725, 5.620213, 34.01445], [2.810416, 0.003279, 42.141594], [5.618591, 2.808914, 25.887244], [5.619282, 2.80998, 34.014388], [0.001973, 2.811046, 42.141532], [2.809246, 5.617381, 21.823672], [2.809937, 5.618447, 29.950816], [2.810628, 5.619513, 38.07796], [2.811319, 5.620579, 46.205104], [5.61838, 2.81068, 29.950878], [5.619071, 2.811746, 38.078022], [5.619762, 2.812812, 46.205166]]}, "structure_after_relaxing_A": {"symbols": ["O", "O", "O", "O", "O", "O", "O", "O", "O", "O", "O", "O", "O", "O", "O", "O", "O", "O", "O", "O", "O", "O", "O", "O", "O", "O", "O", "O", "O", "O", "O", "O", "O", "Nb", "Nb", "Nb", "Sb", "Sb", "Sb", "Sb", "Sb", "Sb", "Sb", "Sb", "K", "K", "K", "K", "K", "K", "K", "K", "K", "K", "K", "O", "O", "O", "O", "O", "O", "O", "O", "O", "O", "O", "O", "O", "O", "O", "O", "O", "O", "O", "O", "O", "O", "O", "O", "O", "O", "O", "O", "O", "O", "O", "O", "O", "O", "O", "O", "O", "O", "O", "Zr", "Zr", "Zr", "Ti", "Ti", "Ti", "Ti", "Ti", "Ti", "Ti", "Zr", "Zr", "Zr", "Sr", "Sr", "Sr", "Sr", "Sr", "Sr", "Sr", "Sr", "Sr", "Sr", "Sr", "Sr", "Sr"], "cell": [[5.618, 0.0, 0.0], [0.0, 5.618, 0.0], [0.002213, 0.003462, 48.236921]], "positions": [[1.388158, 1.394584, 48.13088], [1.405523, 1.405487, 7.935468], [1.404531, 1.40722, 15.873], [4.212504, 1.405537, 7.936401], [4.213216, 1.405501, 15.872972], [1.431352, 4.198339, 48.129746], [1.405472, 4.212461, 7.935383], [1.406269, 4.212836, 15.872642], [4.212453, 4.212511, 7.936316], [4.215035, 4.211159, 15.873649], [-0.001921, 5.614141, 1.970196], [0.00064, 5.617935, 9.924992], [5.619924, 5.618706, 17.855302], [2.810428, 2.813241, 1.958113], [2.808065, 2.809099, 9.924172], [2.810228, 2.808996, 17.866165], [1.402156, 1.406577, 3.946745], [1.404375, 1.406468, 11.904416], [1.475707, 1.335319, 19.876744], [4.215761, 1.407235, 3.948078], [4.211517, 1.404393, 11.903122], [4.229308, 1.417764, 19.85921], [1.403025, 4.217912, 3.949955], [1.406447, 4.213604, 11.904555], [1.393439, 4.20179, 19.859428], [4.212895, 4.219244, 3.951475], [4.213589, 4.211529, 11.90326], [4.146877, 4.2838, 19.874527], [5.617612, 5.620183, 5.946216], [5.617324, 5.618062, 13.882685], [2.808718, 2.809684, 5.936916], [2.809899, 2.808898, 13.883504], [2.812391, 2.810367, 21.800196], [-0.003963, 0.070255, -0.013328], [5.617988, 5.617999, 7.935892], [5.618555, 5.618299, 15.862752], [2.808988, 2.808999, 7.935892], [2.809614, 2.809211, 15.872919], [5.617606, 5.620719, 3.958689], [5.617982, 5.617999, 11.903838], [5.620081, 5.618555, 19.82462], [2.809003, 2.812577, 3.942164], [2.808982, 2.808999, 11.903838], [2.811236, 2.809617, 19.854725], [2.807415, 5.639849, 1.954678], [2.808961, 5.618011, 9.927241], [2.810203, 5.618327, 17.851976], [5.617558, 2.828205, 1.953984], [5.617939, 2.809004, 9.92724], [5.619465, 2.809477, 17.870206], [2.808793, 5.619636, 5.930849], [2.809003, 5.617986, 13.880436], [5.617919, 2.810263, 5.930823], [5.618025, 2.808993, 13.880437], [5.620586, 2.809497, 21.894596], [1.309982, 1.594106, 23.941316], [1.198733, 1.699865, 31.980288], [1.198885, 1.698564, 40.122963], [3.980884, 1.260652, 23.872839], [3.92031, 1.199249, 31.98111], [3.920277, 1.196218, 40.1165], [4.200193, 1.361172, 48.121755], [1.640699, 4.358665, 23.870864], [1.699352, 4.421411, 31.984156], [1.699755, 4.42113, 40.127784], [4.310813, 4.02652, 23.944699], [4.42093, 3.920795, 31.984978], [4.423832, 3.919097, 40.121419], [4.222481, 4.162854, -0.115531], [5.622332, 7.3e-05, 25.95256], [0.001756, 0.004591, 34.071098], [-0.009005, 0.00322, 42.219778], [2.808025, 2.808102, 25.839082], [2.809252, 2.807603, 33.95774], [2.821504, 2.804165, 42.10423], [1.614715, 1.108794, 27.928865], [1.612275, 1.112328, 36.04855], [1.608838, 1.104108, 44.193429], [4.510917, 1.613378, 27.91848], [4.508698, 1.612944, 36.047728], [4.512168, 1.604131, 44.215375], [1.109822, 4.003422, 27.920457], [1.111656, 4.008782, 36.044682], [1.108864, 4.007745, 44.187731], [4.007176, 4.508299, 27.924905], [4.008078, 4.509398, 36.04386], [4.012117, 4.50747, 44.20921], [5.619085, 5.618622, 21.76327], [5.617971, 5.616683, 29.898258], [5.618598, 5.617136, 38.021312], [5.63169, 5.591043, 46.214948], [2.811892, 2.811914, 30.011118], [2.811101, 2.814124, 38.13467], [2.798672, 2.790025, 46.277167], [5.620321, 5.618584, 23.879379], [5.618831, 5.61933, 31.982633], [5.619691, 5.618135, 40.111125], [2.810401, 2.809398, 23.89727], [2.809831, 2.81033, 31.982633], [2.812569, 2.808263, 40.121226], [2.803406, 2.906867, 0.026346], [5.619398, 5.617612, 27.919075], [5.619177, 5.619863, 36.046205], [5.621148, 5.620744, 44.177725], [2.810256, 2.808691, 27.924546], [2.810177, 2.810863, 36.046205], [2.810492, 2.810309, 44.207787], [2.810976, 5.618855, 25.864019], [2.809725, 5.620213, 34.01445], [2.811921, -0.001848, 42.162865], [5.620872, 2.810294, 25.869491], [5.619282, 2.80998, 34.014388], [-0.000303, 2.80818, 42.162951], [2.81264, 5.619129, 21.90546], [2.809903, 5.617958, 29.947079], [2.810628, 5.619513, 38.07796], [2.812116, 5.647384, 46.26484], [5.618132, 2.810031, 29.945537], [5.619071, 2.811746, 38.078022], [5.618997, 2.850028, 46.26562]]}}, "run_times": ["r²SCAN relaxation of a strained layer in the DFT code, 4 runs (20 atoms): 30 to 253 s each on 16 vCPUs (AMD EPYC, Intel Xeon).", "r²SCAN bands and permittivity of a strained layer in the DFT code, 2 runs (20 atoms): 92 to 141 s each on 16 vCPUs (AMD EPYC).", "r²SCAN, HSE06, dielectric-dependent hybrid and spin–orbit levels of a strained layer in the DFT code, 2 runs (20 atoms): 146 to 147 s each on 16 vCPUs (AMD EPYC).", "r²SCAN relaxation of the superlattice (120 atoms): 274 s on 16 vCPUs (AMD EPYC)."]}